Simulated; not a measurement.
{"formula": "Ti2Pd3Cu", "space_group": "P4mm", "property": "electric field gradients and quadrupole couplings", "method": {"name": "r²SCAN", "program": "our DFT code", "known_error": "In our tests on 74 crystals, 83 quadrupole couplings of various elements lay typically 10% from the measured ones, and within 25% four times in five, though small ones can be far off."}, "notes": ["The gradients are for atoms at rest. Vzz is the tensor's principal value of largest size. A coupling is the size of eQVzz/h, for the isotope's tabulated quadrupole moment Q (Stone, IAEA, INDC(NDS)-0833, 2021). A site's number counts its element's sites in the structure's order."], "caution": "Some of these results are doubtful; see the notes after them.", "structure": {"cell": {"a": 3.254, "c": 8.343}, "sites": [["Ti", "1a", 0, 0, 0], ["Ti", "1b", 0.5, 0.5, 0.4967], ["Pd", "1a", 0, 0, 0.3223], ["Pd", "1a", 0, 0, 0.6547], ["Pd", "1b", 0.5, 0.5, 0.8513], ["Cu", "1b", 0.5, 0.5, 0.1655]], "relaxed_in": "r²SCAN", "starting_structure": "a guess, made by putting other elements into another crystal's structure, and relaxing or resizing it with learned potentials"}, "values": {"sites": {"Ti1": {"Vzz_1e21_V_per_m2": -0.06, "asymmetry": 0.0, "isotope": "49Ti", "quadrupole_coupling_size_MHz": 0.36, "highest_NQR_line_MHz": 0.077}, "Ti2": {"Vzz_1e21_V_per_m2": 1.26, "asymmetry": 0.0, "isotope": "49Ti", "quadrupole_coupling_size_MHz": 7.55, "highest_NQR_line_MHz": 1.62}, "Pd1": {"Vzz_1e21_V_per_m2": -4.29, "asymmetry": 0.0, "isotope": "105Pd", "quadrupole_coupling_size_MHz": 68.5, "highest_NQR_line_MHz": 20.6}, "Pd2": {"Vzz_1e21_V_per_m2": -9.81, "asymmetry": 0.0, "isotope": "105Pd", "quadrupole_coupling_size_MHz": 157, "highest_NQR_line_MHz": 47.0}, "Pd3": {"Vzz_1e21_V_per_m2": -10.3, "asymmetry": 0.0, "isotope": "105Pd", "quadrupole_coupling_size_MHz": 165, "highest_NQR_line_MHz": 49.5}, "Cu": {"Vzz_1e21_V_per_m2": -2.22, "asymmetry": 0.0, "Vzz_axis": "along c (along its bonds to Pd and Ti)", "isotope": "63Cu", "quadrupole_coupling_size_MHz": 11.8, "highest_NQR_line_MHz": 5.91}}}, "ground_state": {"method": "r²SCAN", "program": "our DFT code", "energy_above_hull_meV_per_atom": 0, "magnetic_order": "none"}, "notes_on_the_results": {"notes": ["By Löwdin's projections, Cu's d orbitals hold 9.69 electrons, and dxy + dx²−y² − (dxz + dyz)/2 − dz² is +0.02, with z along the axis of Vzz. These counts move charge from anions to cations, so they compare only between sites with like neighbours, and to about 0.03 electron. A positive imbalance makes Vzz more positive, but uneven p orbitals, which aren't counted, often outweigh it.", "The gradient at Pd1, Pd2 and Pd3 is what is left of large parts that cancel. In our repeats of gradients over 0.3 × 10²¹ V/m² that passed our other checks, our DFT code's and VASP's sizes differed by over a quarter at 3 of 36 sites of Pd and 12 of 55 of Pt.", "At Ti1, Ti2, Pd1, Pd2 and Pd3, a coarser mesh of k-points may change the gradient by up to a quarter, or by 0.04 × 10²¹ V/m² where it is small."]}, "run_times": {"this_property": ["Our DFT code, r²SCAN single point with electric field gradients (6 atoms, 4,410 k-points): 19 s on 16 vCPUs (AMD EPYC).", "Our DFT code, r²SCAN single point with electric field gradients (6 atoms, 2,000 k-points): 36 s on 4 vCPUs (AMD EPYC).", "Our DFT code, r²SCAN single point (6 atoms, 968 k-points): 25 s on 4 vCPUs (AMD EPYC).", "Together these used 9.1 vCPU-minutes."]}}